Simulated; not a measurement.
{"molecule": "CrI2", "what": "How chromium diiodide ionises, takes up an electron and breaks into ions, in the gas", "formula": "CrI2", "about": "Each species is calculated as one molecule in vacuum, in its lowest form found. Molecules are chosen to fill series, and some have never been made.", "series": ["The ions of MI2, in the gas", "The ions of CrX2, in the gas", "The ions of CrIₙ, in the gas", "Ions by the loss of I from MI2, in the gas", "Ions by the loss of X from CrX2, in the gas", "Ions by the loss of I from CrIₙ, in the gas"], "method": {"program": "PySCF 2.15.1, with density fitting. Our own code converges most of its orbitals, by direct minimisation, moves the atoms, and does some of its sums in a faster order.", "structures": "Relaxed in ωB97X-D3(BJ) and def2-TZVP (def2-SVP on C and H past 12 atoms), with core potentials beyond Kr, and with diffuse s and p functions for an anion. Differences of its forces gave the harmonic vibrations. Hirshfeld's charges and spins rest on spherical, spin-restricted Hartree–Fock atoms in their ground configurations, with fractional fillings.", "search": "A neutral's shapes, conformers and spins were searched with the learned potential OrbMol-v2, and then with DFT. Each ion was relaxed in its likely spins, first in def2-SVP, from the neutral's structure, from forms that the potential proposed and, with up to 8 atoms, from stretched and bent ones. It's the lowest form that any start reached, even if its bonds changed. Other isomers weren't searched for, and may lie lower.", "energies": "Differences of single points on those structures, with all electrons and scalar relativity (X2C), in x2c-TZVPPall with diffuse s, p and d functions (on H, x2c-TZVPall with a diffuse s). Each electronic state is the lowest found in ωB97X-D3(BJ), and the other methods start from it. Open shells are unrestricted, and so is a singlet where that was found to lower it. The main method is ωB97M-V, whose VV10 term is added after convergence, and B2GP-PLYP is a double hybrid. Each species has the spin that is lowest in ωB97M-V, unless all three other functionals put another lower. PBE0, and r²SCAN more so, tend to spread a hole or an extra electron too widely, which makes such ions too stable. An anion counts only if it holds its electron, in ωB97M-V and at its own structure, since the energy of one that doesn't depends on the basis.", "CCSD(T)": "On BHandHLYP's determinant of the same state, in x2c-QZVPPall with diffuse s to f functions (on H, x2c-TZVPPall with diffuse s and p). The empty orbitals are cut to the natural ones with fillings over about 10⁻⁴, and MP2 adds the rest. The valence is correlated, with the outer core of groups 1 to 12 and the filled d shell of groups 13 and 14. It isn't extrapolated to a complete basis.", "shared_terms": "Every method's value includes the same spin–orbit shift, from two-component X2C with Boettger's screening, in a split-valence basis, with 30% exact and 70% non-collinear Slater exchange, whose spin part is scaled where a transition metal's spin would otherwise change. In tests that scaling itself lowered a state by up to 0.14 eV (2% of an ionisation energy), and which states had it isn't recorded. The shift can also miss much of a degenerate level's lowering, which matters most in small radicals of heavy metals. Adiabatic values and thresholds are for 0 K, with the same unscaled zero-point energies. Vertical ones have none. An affinity is positive where the anion lies below the neutral.", "neutrals_whose_search_was_refined_in_PBE0-D3(BJ)_in_dft": ["CrI2", "CrI"]}, "checks_against_measurements": ["On 24 measured vertical ionisation energies of transition metals' compounds (d⁰ and d¹⁰ halides and oxides, metallocenes and two carbonyls), ωB97M-V is off by a mean of 0.22 eV (2.3%), which passes the limit of 5% that was set beforehand, as do its trends. It had no case like this one, so this counts as unchecked.", "On 23 measured adiabatic ionisation energies of transition metals' compounds (small oxides, carbonyls, Cp compounds and three monofluorides), ωB97M-V is off by a mean of 0.22 eV (2.9%), which passes the limit of 5% that was set beforehand, as do its trends. It had no case like this one, so this counts as unchecked.", "On 36 measured adiabatic electron affinities of transition metals' compounds (mostly oxides and carbonyls, with only two halides), ωB97M-V is off by a mean of 0.20 eV (9.8%), which passes the limit of 12% that was set beforehand, as do its trends. It had no case like this one, so this counts as unchecked.", "On 14 measured vertical detachment energies (two thirds of them of metal halides' closed-shell anions), ωB97M-V is off by a mean of 0.13 eV (2.7%), but that is too few to judge. It gave no value for 1 more. Its mean signed error is -2.0%, and its largest is 0.22 eV. Its differences between related molecules are 17% off, and 5 of the 5 that are clearly not zero have the right sign. The other methods' mean errors are PBE0-D3(BJ) 11.1% on 14, r²SCAN-D4 15.0% on 14, B2GP-PLYP-D3(BJ) 5.4% on 14, CCSD(T) 1.2% on 14.", "On 16 measured thresholds of dissociative ionisation (of halomethanes, three hydrides and three carbonyls), ωB97M-V is off by a mean of 0.25 eV (2.1%), which passes the limit of 3% that was set beforehand, as do its trends. It had no case like this one, so this counts as unchecked.", "Vertical affinities and the other thresholds have no check of their own."], "check_of_the_search": "120 of these molecules, of up to 25 atoms, were drawn at random and calculated again from other starts, with twice the search. Of 63 main-group ones, 59 kept their ionisation energies and adiabatic affinity within 0.05 eV (about 0.5% of an ionisation energy), and in 1 a value changed by over 0.2 eV or only one search found the ion. Of 57 with a transition metal, 54 kept their ionisation energies and adiabatic affinity within 0.05 eV (about 0.5% of an ionisation energy), and in none a value changed by over 0.2 eV or only one search found the ion.", "check_in_a_second_code": "Psi4 1.11 repeated ωB97M-V's single points for 56 small molecules drawn at random, from its own first guess and with no search for the electronic state. Of 99 adiabatic ionisation energies and affinities, 88 agree within 0.02 eV (about 0.2% of an ionisation energy, or 1% of an affinity), and 9 differ by over 0.1 eV. In 8 of those Psi4's total energies are the higher, as they would be if it stopped in a higher state. The median difference is 0.3 meV. ", "doubts": ["ωB97X-D3(BJ)'s bonds from iodine to heavy atoms are often 1 to 2% shorter than PBE0-D3(BJ)'s, and probably too short and stiff. We estimate that this lowers every method's vertical affinity and detachment energy by about 0.05 eV for each iodine, and by up to 0.3 eV (10 to 17%) in SnI4.", "Some of these results are doubtful; see the notes after them."], "ionisation": {"vertical_ionisation_energy": {"eV": {"ωB97M-V": 9.11, "PBE0-D3(BJ)": 8.77, "r²SCAN-D4": 8.43, "B2GP-PLYP-D3(BJ)": 9.18, "CCSD(T)": 8.97}, "agreement": "They agree on its sign, and span 0.75 eV (8% of ωB97M-V's).", "of_which_eV": {"spin–orbit": -0.13}}, "adiabatic_ionisation_energy": {"the_ion_is": "rearranged", "eV": {"ωB97M-V": 8.94, "PBE0-D3(BJ)": 8.83, "r²SCAN-D4": 8.9, "B2GP-PLYP-D3(BJ)": 8.91, "CCSD(T)": 9.06}, "agreement": "They agree on its sign, and span 0.23 eV (3% of ωB97M-V's).", "of_which_eV": {"zero-point": 0.0, "spin–orbit": -0.02}}, "the_ion's_relaxation_from_the_neutral's_structure_in_ωB97M-V_eV": -0.29, "the_orbital_that_is_emptied_in_ωB97M-V": {"percent_on": {"I 5p": 70, "Cr 3d": 28}, "rms_radius_Å": 2.3, "without_that_electron_it_is_a": "quartet"}, "notes": ["CrI2⁺ has 1 new I–I contact at a bonding distance (3.01 Å).", "A spectrum is unlikely to show the adiabatic value, since that form is so unlike the neutral, and a barrier may lie between them.", "In the search's def2-SVP, the lowest form with the neutral's bonds is a quartet 0.5 eV higher, which may not be a minimum."]}, "attachment": {"vertical_electron_affinity": {"eV": {"ωB97M-V": 2.69, "PBE0-D3(BJ)": 2.64, "r²SCAN-D4": 2.59, "B2GP-PLYP-D3(BJ)": 2.7, "CCSD(T)": 2.62}, "agreement": "They agree on its sign, and span 0.11 eV (4% of ωB97M-V's).", "of_which_eV": {"spin–orbit": -0.08}}, "adiabatic_electron_affinity": {"eV": {"ωB97M-V": 3.04, "PBE0-D3(BJ)": 2.99, "r²SCAN-D4": 2.91, "B2GP-PLYP-D3(BJ)": 3.05, "CCSD(T)": 2.96}, "agreement": "They agree on its sign, and span 0.14 eV (5% of ωB97M-V's).", "of_which_eV": {"zero-point": 0.0, "spin–orbit": -0.08}}, "anion's_vertical_detachment_energy": {"eV": {"ωB97M-V": 3.03, "PBE0-D3(BJ)": 2.99, "r²SCAN-D4": 2.9, "B2GP-PLYP-D3(BJ)": 3.07, "CCSD(T)": 3.04}, "agreement": "They agree on its sign, and span 0.17 eV (6% of ωB97M-V's).", "of_which_eV": {"spin–orbit": -0.16}}, "the_ion's_relaxation_from_the_neutral's_structure_in_ωB97M-V_eV": -0.34, "the_extra_electron's_orbital_in_the_relaxed_anion_in_ωB97M-V": {"percent_on": {"Cr 3d": 69, "Cr 4s": 27}, "rms_radius_Å": 1.4, "without_that_electron_it_is_a": "quintet"}}, "breaking": {"a_threshold_is": "The least energy that an electron has to bring, for two parts at rest in their lowest forms. An ion can appear later than that, since no barrier or rate of breaking is calculated, and attachment happens only at the molecule's resonances, which aren't calculated either. A negative threshold means that the step gives out energy. To break a bond into neutrals or an ion pair, an electron usually has to excite the molecule first, which can take several eV more than the energy given. Only the breaks that are listed were calculated, and another, such as one within a ligand or the loss of H2 or HX, may need less.", "breaks": [{"parts": [{"species": "CrI", "name": "chromium monoiodide", "spins": {"CrI": "sextet", "CrI⁺": "quintet", "CrI⁻": "septet"}, "in_ωB97M-V_eV": {"adiabatic ionisation energy": 7.96, "adiabatic electron affinity": 1.28}}, {"species": "I", "name": "iodine atom", "spins": {"I": "doublet", "I⁺": "triplet", "I⁻": "singlet"}, "in_ωB97M-V_eV": {"adiabatic ionisation energy": 10.32, "adiabatic electron affinity": 2.92}}], "thresholds": [{"bond dissociation energy at 0 K": "CrI2 → CrI + I", "eV": {"ωB97M-V": 2.33, "PBE0-D3(BJ)": 2.44, "r²SCAN-D4": 2.54, "B2GP-PLYP-D3(BJ)": 2.38, "CCSD(T)": 2.5}, "agreement": "They agree on its sign, and span 0.21 eV (9% of ωB97M-V's).", "of_which_eV": {"zero-point": -0.02, "spin–orbit": -0.23}}, {"dissociative ionisation": "e⁻ + CrI2 → CrI⁺ + I + 2 e⁻", "eV": {"ωB97M-V": 10.29, "PBE0-D3(BJ)": 10.37, "r²SCAN-D4": 10.43, "B2GP-PLYP-D3(BJ)": 10.41, "CCSD(T)": 10.41}, "agreement": "They agree on its sign, and span 0.14 eV (1% of ωB97M-V's).", "of_which_eV": {"zero-point": -0.02, "spin–orbit": -0.43}, "dissociation_energy_of_CrI2⁺_into_these_in_ωB97M-V_eV": 1.35}, {"dissociative ionisation": "e⁻ + CrI2 → CrI + I⁺ + 2 e⁻", "eV": {"ωB97M-V": 12.65, "PBE0-D3(BJ)": 12.8, "r²SCAN-D4": 12.92, "B2GP-PLYP-D3(BJ)": 12.64, "CCSD(T)": 12.76}, "agreement": "They agree on its sign, and span 0.28 eV (2% of ωB97M-V's).", "of_which_eV": {"zero-point": -0.02, "spin–orbit": -0.44}, "dissociation_energy_of_CrI2⁺_into_these_in_ωB97M-V_eV": 3.71}, {"dissociative attachment": "e⁻ + CrI2 → CrI⁻ + I", "eV": {"ωB97M-V": 1.05, "PBE0-D3(BJ)": 1.07, "r²SCAN-D4": 1.09, "B2GP-PLYP-D3(BJ)": 1.1, "CCSD(T)": 1.13}, "agreement": "They agree on its sign, and span 0.08 eV (8% of ωB97M-V's).", "of_which_eV": {"zero-point": -0.03, "spin–orbit": -0.21}, "dissociation_energy_of_CrI2⁻_into_these_in_ωB97M-V_eV": 4.08}, {"dissociative attachment": "e⁻ + CrI2 → CrI + I⁻", "eV": {"ωB97M-V": -0.6, "PBE0-D3(BJ)": -0.53, "r²SCAN-D4": -0.46, "B2GP-PLYP-D3(BJ)": -0.54, "CCSD(T)": -0.44}, "agreement": "They agree on its sign, and span 0.16 eV (27% of ωB97M-V's).", "of_which_eV": {"zero-point": -0.02, "spin–orbit": 0.08}, "dissociation_energy_of_CrI2⁻_into_these_in_ωB97M-V_eV": 2.44}, {"ion pair": "e⁻ + CrI2 → CrI⁺ + I⁻ + e⁻", "eV": {"ωB97M-V": 7.37, "PBE0-D3(BJ)": 7.4, "r²SCAN-D4": 7.42, "B2GP-PLYP-D3(BJ)": 7.49, "CCSD(T)": 7.47}, "agreement": "They agree on its sign, and span 0.12 eV (2% of ωB97M-V's).", "of_which_eV": {"zero-point": -0.02, "spin–orbit": -0.12}}]}], "notes": ["In ωB97M-V the lowest dissociative ionisation here is e⁻ + CrI2 → CrI⁺ + I + 2 e⁻, at 10.29 eV. It's the lowest in the other methods too.", "In ωB97M-V the lowest dissociative attachment here is e⁻ + CrI2 → CrI + I⁻, at -0.60 eV. It's the lowest in the other methods too."]}, "structures": [{"species": "CrI2", "spin": "quintet", "⟨S²⟩_in_ωB97M-V": 6.06, "in_ωB97X-D3(BJ)": {"parts": [{"part": "Cr", "count": 1, "Hirshfeld_charge_e": 0.46, "Hirshfeld_spin": 3.96}, {"part": "I", "count": 2, "distances_Å": {"Cr–I": 2.504}, "Hirshfeld_charge_e": -0.23, "Hirshfeld_spin": 0.02}], "angles_degrees": {"I–Cr–I": [146]}, "zero_point_energy_eV": 0.035, "harmonic_wavenumbers_cm⁻¹": "27 189 352", "atoms_Å": "Cr 0.000 0.000 0.000; I -2.317 -0.121 0.943; I 1.706 -1.120 -1.452"}}, {"species": "CrI2⁺", "spin": "sextet", "⟨S²⟩_in_ωB97M-V": 8.83, "spins_relaxed": ["doublet", "quartet", "sextet"], "electronic_energies_of_other_low_spins_over_this_one_eV": {"quartet": {"ωB97M-V": 0.19, "PBE0-D3(BJ)": 0.18, "r²SCAN-D4": 0.19, "B2GP-PLYP-D3(BJ)": 0.16, "note": "This is a mixture of spins (⟨S²⟩ is 4.82 in ωB97M-V), so the pure quartet's gap may differ much."}}, "starts_relaxed": {"by the learned potential": 40, "by DFT": 16}, "in_ωB97X-D3(BJ)": {"parts": [{"part": "Cr", "count": 1, "Hirshfeld_charge_e": 0.69, "Hirshfeld_spin": 4.16}, {"part": "I", "count": 2, "distances_Å": {"Cr–I": 2.549}, "Hirshfeld_charge_e": 0.16, "Hirshfeld_spin": 0.42}], "angles_degrees": {"I–Cr–I": [72]}, "zero_point_energy_eV": 0.039, "harmonic_wavenumbers_cm⁻¹": "107 228 286", "atoms_Å": "Cr 0.000 0.000 0.000; I 0.489 -2.321 0.933; I -1.018 -1.705 -1.598"}}, {"species": "CrI2⁻", "spin": "sextet", "⟨S²⟩_in_ωB97M-V": 8.76, "spins_relaxed": ["doublet", "quartet", "sextet"], "starts_relaxed": {"by the learned potential": 26, "by DFT": 9}, "in_ωB97X-D3(BJ)": {"parts": [{"part": "Cr", "count": 1, "Hirshfeld_charge_e": 0.01, "Hirshfeld_spin": 4.77}, {"part": "I", "count": 2, "distances_Å": {"Cr–I": 2.632}, "Hirshfeld_charge_e": -0.51, "Hirshfeld_spin": 0.11}], "angles_degrees": {"I–Cr–I": [180]}, "zero_point_energy_eV": 0.032, "harmonic_wavenumbers_cm⁻¹": "55 58 122 282", "atoms_Å": "Cr 0.000 0.000 0.000; I 0.449 2.054 -1.584; I -0.443 -2.050 1.590"}}], "notes_on_the_results": {"doubts": ["The spin–orbit shift, which is only rough for a transition metal's ions, is 0.44 eV for e⁻ + CrI2 → CrI + I⁺ + 2 e⁻ (and over 0.3 eV for 1 more threshold).", "The quintet of CrI⁻ lies too close to its septet to be sure of its spin.", "In ωB97M-V, CrI2⁺ at the neutral's structure is a mixture of spins (⟨S²⟩ is 4.70, against 3.75 for a pure quartet), and no energy is corrected for that.", "In B2GP-PLYP-D3(BJ), CrI2⁺ at the neutral's structure slid away from the electronic state that it started in.", "In PBE0-D3(BJ) and r²SCAN-D4, CrI2 at the anion's structure slid away from the electronic state that it started in.", "In r²SCAN-D4 the adiabatic ionisation energy is above the vertical one, by up to 0.35 eV in electronic energy, which a method's own lowest structures and states couldn't give. These are single points on ωB97X-D3(BJ)'s, so at least one of the two values is poor there."]}, "run_times": ["ωB97X-D3(BJ) relaxations of a neutral species, with its vibrations, and its single points in four functionals and with spin–orbit coupling, and its ions at that structure, its Hartree–Fock orbitals and its dipole in small fields, in PySCF, 3 runs (1 to 3 atoms): 43 to 968 s each on 4 vCPUs (AMD EPYC).", "CCSD(T) in a quadruple-zeta basis, in PySCF, 9 runs (2 to 3 atoms): 72 to 535 s each on 8 vCPUs (AMD EPYC, Intel Xeon).", "search over the ions' shapes, conformers and spins, with the learned potential OrbMol-v2 (3 atoms): 24 s on 4 vCPUs (AMD EPYC).", "ωB97X-D3(BJ) relaxations of a cation, with its vibrations, and its single points in four functionals and with spin–orbit coupling, in PySCF, 3 runs (1 to 3 atoms): 61 to 1,390 s each on 4 vCPUs (AMD EPYC).", "ωB97X-D3(BJ) relaxations of an anion, with its vibrations, and its single points in four functionals and with spin–orbit coupling, in PySCF, 3 runs (1 to 3 atoms): 39 to 911 s each on 4 vCPUs (AMD EPYC).", "CCSD(T) in a quadruple-zeta basis, in PySCF, 3 runs (1 atoms): 11 to 45 s each on 4 vCPUs (AMD EPYC)."]}